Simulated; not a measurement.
{"formula": "Co10Ge3O16", "space_group": "R-3m", "property": "electric field gradients and quadrupole couplings", "method": {"name": "r²SCAN+U (U = 2.3 eV on Co)", "program": "dft", "known_error": "In our tests on 74 crystals, none a known magnet or with a U, 83 quadrupole couplings lay typically 10% from the measured ones, but small ones can be far off, and in four salts with nearly degenerate d orbitals Fe's Mössbauer splittings were mostly 1.6 to 3 times too large."}, "notes": ["The gradients are for atoms at rest. Vzz is the tensor's principal value of largest size. A coupling is the size of eQVzz/h, for the isotope's tabulated quadrupole moment Q (Stone, IAEA, INDC(NDS)-0833, 2021). A site's number counts its element's sites in the structure's order.", "The remaining notes are on the crystal's structure and ground state.", "In our tests on oxides, the gap in r²SCAN with a U missed measured ones by 0.5 eV on average, and was about as often too wide as too narrow.", "r²SCAN+U can choose the wrong magnetic order, or give one to a crystal that really has none."], "caution": "Some of these results are doubtful; see the notes after them.", "values": {"sites": {"Co1": {"Vzz_1e21_V_per_m2": 10.7, "asymmetry": 0.1, "Vzz_axis": "at 51° to its shortest bond (to O)", "isotope": "59Co", "quadrupole_coupling_size_MHz": 109, "highest_NQR_line_MHz": 23.3}, "Co2": {"Vzz_1e21_V_per_m2": -10.6, "asymmetry": 0.39, "Vzz_axis": "at right angles to c", "isotope": "59Co", "quadrupole_coupling_size_MHz": 108, "highest_NQR_line_MHz": 22.7}, "Co3": {"Vzz_1e21_V_per_m2": -10.8, "asymmetry": 0.44, "isotope": "59Co", "quadrupole_coupling_size_MHz": 110, "highest_NQR_line_MHz": 23.1}, "Ge1": {"Vzz_1e21_V_per_m2": -0.065, "asymmetry": 0.26, "isotope": "73Ge", "quadrupole_coupling_size_MHz": 0.308, "highest_NQR_line_MHz": 0.051}, "Ge2": {"Vzz_1e21_V_per_m2": 1.28, "asymmetry": 0.0, "isotope": "73Ge", "quadrupole_coupling_size_MHz": 6.05, "highest_NQR_line_MHz": 1.01}, "O1": {"Vzz_1e21_V_per_m2": 0.59, "asymmetry": 0.23, "isotope": "17O", "quadrupole_coupling_size_MHz": 0.365, "highest_NQR_line_MHz": 0.108}, "O2": {"Vzz_1e21_V_per_m2": 9.45, "asymmetry": 0.01, "isotope": "17O", "quadrupole_coupling_size_MHz": 5.85, "highest_NQR_line_MHz": 1.76}, "O3": {"Vzz_1e21_V_per_m2": -1.33, "asymmetry": 0.81, "isotope": "17O", "quadrupole_coupling_size_MHz": 0.823, "highest_NQR_line_MHz": 0.225}, "O4": {"Vzz_1e21_V_per_m2": 10.8, "asymmetry": 0.1, "isotope": "17O", "quadrupole_coupling_size_MHz": 6.68, "highest_NQR_line_MHz": 2.0}}}, "structure": {"cell": {"a": 5.961, "c": 28.994}, "sites": [["Co", "3a", 0, 0, 0], ["Co", "9d", 0.5, 0, 0.5], ["Co", "18h", 0.1633, 0.8367, 0.5853], ["Ge", "3b", 0, 0, 0.5], ["Ge", "6c", 0, 0, 0.311], ["O", "6c", 0, 0, 0.1236], ["O", "6c", 0, 0, 0.3727], ["O", "18h", 0.1496, 0.8504, 0.4622], ["O", "18h", 0.1639, 0.8361, 0.7079]], "relaxed_in": "r²SCAN+U (U = 2.3 eV on Co)", "starting_structure": "a measured one from the Crystallography Open Database"}, "ground_state": {"method": "r²SCAN+U", "program": "dft", "energy_above_hull_meV_per_atom": 0, "magnetic_order": "ferrimagnetic"}, "notes_on_the_results": {"notes": ["By Löwdin's projections, Co1's d orbitals hold 7.24 electrons, and dxy + dx²−y² − (dxz + dyz)/2 − dz² is +0.42, with z along the axis of Vzz; Co2's d orbitals hold 7.27 electrons, and dxy + dx²−y² − (dxz + dyz)/2 − dz² is −0.34, with z along the axis of Vzz; Co3's d orbitals hold 7.26 electrons, and dxy + dx²−y² − (dxz + dyz)/2 − dz² is −0.42, with z along the axis of Vzz. These counts move charge from anions to cations, so they compare only between sites with like neighbours, and to about 0.03 electron. A positive imbalance makes Vzz more positive, but uneven p orbitals, which aren't counted, often outweigh it.", "The gradients are those of the magnetic state, whose order, uneven filling of the orbitals or slight distortion can give a site a gradient or an asymmetry that the structure's symmetry forbids. Where it makes a site's atoms differ, the largest is given. Vzz runs from −10.6 to −9.9 at Co2, from −10.8 to +10.3 at Co3, from −1.33 to +1.16 at O3 and from +10.3 to +10.8 at O4. An NQR line leaves out the hyperfine field of that order, which would split it.", "Where the asymmetry is near 1, Vzz's sign and axis say little.", "The remaining notes are on the crystal's structure and ground state.", "The electrons with a U may settle in several states, and this is the lowest that a search found in this cell."]}, "run_times": {"this_property": ["r²SCAN+U single point with electric field gradients (29 atoms, 196 k-points, spin-polarised): 1.7 min on 16 vCPUs (AMD EPYC).", "r²SCAN+U single point (29 atoms, 196 k-points, spin-polarised): 1.9 min on 16 vCPUs (AMD EPYC).", "Together these used 57 vCPU-minutes."]}}